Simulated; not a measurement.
{"formula": "C16H8Fe3N2O9S2", "space_group": "P-1", "property": "Bader charges", "method": {"name": "r²SCAN+rVV10, with Bader's analysis of the density", "program": "our DFT code", "known_error": "In our tests on over 100 crystals, our DFT code's and VASP's mean charges of an element differed by 0.01 e in the median, and by about 0.3 e at most, in perchlorates, where our DFT code's match a calculation with all the electrons."}, "notes": ["Sites are numbered by element in the order of the structure's list, and are given only where an element's atoms differ by 0.05 e or more.", "A Bader charge is not an oxidation state: in a salt it's usually smaller, and in an alloy it also counts how the atoms share the space.", "Our own script averages the atoms' charges, and gives any maximum of the density on a bond between two like atoms of a non-metal or metalloid to those atoms."], "caution": "The crystal's structure or ground state is in some doubt; see the notes after the results.", "values": {"mean_charges_e": {"N": -1.34, "H": 0.17, "Fe": 0.83, "C": 0.67, "O": -1.19, "S": -0.6}, "charges_of_unlike_sites_e": {"H1": 0.06, "H2": 0.47, "H3": 0.08, "H4": 0.5, "H5": 0.09, "H6": 0.02, "H7": 0.07, "H8": 0.06, "Fe1": 0.9, "Fe2": 0.76, "Fe3": 0.83, "C1": 0.93, "C2": 1.01, "C3": 0.02, "C4": 0.95, "C5": 0.38, "C6": 0.97, "C7": 0.0, "C8": 0.41, "C9": 0.54, "C10": 0.03, "C11": 0.98, "C12": 1.03, "C13": 1.01, "C14": 0.46, "C15": 1.01, "C16": 1.02, "O1": -1.21, "O2": -1.19, "O3": -1.19, "O4": -1.21, "O5": -1.15, "O6": -1.21, "O7": -1.19, "O8": -1.19, "O9": -1.19, "S1": -0.63, "S2": -0.57}, "mean_basin_volumes_Å3": {"N": 13.9, "H": 5.7, "Fe": 9.2, "C": 9.8, "O": 19.3, "S": 25.3}}, "structure": {"cell": {"a": 8.814, "b": 11.059, "c": 12.414, "alpha": 111.25, "beta": 109.23, "gamma": 97.48}, "sites": [["N", "2i", 0.0282, 0.2793, 0.007], ["N", "2i", 0.1583, 0.2444, 0.1679], ["H", "2i", 0.0102, 0.1012, 0.7595], ["H", "2i", 0.0405, 0.6803, 0.0469], ["H", "2i", 0.1431, 0.9137, 0.742], ["H", "2i", 0.203, 0.2532, 0.2571], ["H", "2i", 0.3089, 0.0283, 0.1419], ["H", "2i", 0.3227, 0.8089, 0.0679], ["H", "2i", 0.4586, 0.7612, 0.9907], ["H", "2i", 0.4985, 0.9337, 0.095], ["Fe", "2i", 0.0546, 0.4888, 0.2469], ["Fe", "2i", 0.2424, 0.7354, 0.4038], ["Fe", "2i", 0.4658, 0.6464, 0.3377], ["C", "2i", 0.0379, 0.7289, 0.3944], ["C", "2i", 0.042, 0.5886, 0.6809], ["C", "2i", 0.0731, 0.085, 0.842], ["C", "2i", 0.0735, 0.3271, 0.1333], ["C", "2i", 0.0853, 0.168, 0.9613], ["C", "2i", 0.1351, 0.5078, 0.8582], ["C", "2i", 0.1471, 0.9807, 0.8324], ["C", "2i", 0.1689, 0.1455, 0.066], ["C", "2i", 0.2323, 0.9595, 0.9389], ["C", "2i", 0.2441, 0.0419, 0.0586], ["C", "2i", 0.2974, 0.8869, 0.3919], ["C", "2i", 0.344, 0.8069, 0.5702], ["C", "2i", 0.3625, 0.2901, 0.5155], ["C", "2i", 0.4013, 0.8399, 0.0247], ["C", "2i", 0.4391, 0.234, 0.7022], ["C", "2i", 0.5174, 0.5018, 0.2571], ["O", "2i", 0.0873, 0.2564, 0.6009], ["O", "2i", 0.0969, 0.6366, 0.6292], ["O", "2i", 0.2556, 0.4977, 0.923], ["O", "2i", 0.2504, 0.2457, 0.419], ["O", "2i", 0.3028, 0.8561, 0.9167], ["O", "2i", 0.3361, 0.9841, 0.3816], ["O", "2i", 0.3774, 0.1537, 0.7244], ["O", "2i", 0.4127, 0.8516, 0.678], ["O", "2i", 0.4485, 0.5941, 0.7907], ["S", "2i", 0.21, 0.6228, 0.2009], ["S", "2i", 0.3048, 0.5454, 0.406]], "relaxed_in": "r²SCAN+rVV10", "starting_structure": "a measured one from the Crystallography Open Database"}, "ground_state": {"method": "r²SCAN+rVV10", "program": "our DFT code", "energy_above_hull_meV_per_atom": 289, "magnetic_order": "none"}, "notes_on_the_results": {"notes": ["The basins leave out 6% of the cell, where the density is under 0.001 electrons per bohr³.", "The remaining notes are on the crystal's structure and ground state.", "Its volume ends 7% smaller than in the measured structure from which it began. The calculation leaves out thermal and zero-point expansion.", "In our tests on crystals of molecules, so narrow a gap in r²SCAN+rVV10 was typically 40 to 50% narrower than HSE06's."]}, "run_times": {"this_property": ["Our DFT code, r²SCAN+rVV10 single point with Bader charges (80 atoms, 45 k-points): 2.6 min on 16 vCPUs (Intel Xeon)."]}}